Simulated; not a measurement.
{"formula": "LaRu2Al2B", "space_group": "P4/mmm", "property": "relaxed structure and formation energy", "method": {"name": "r²SCAN", "program": "dft", "known_error": "On alloys and other crystals with few anions or none in our tests, it missed measured formation enthalpies by 0.05 eV per atom and volumes by 1.5% on average."}, "notes": ["A learned potential took the relaxation's first steps, and DFT finished it. No distortion of lower symmetry was looked for, except any that an order of spins or orbitals brings, so the crystal may be unstable against one.", "The hull is built from a list of measured and predicted phases of these elements, in the same method. Most of those were relaxed by a learned potential and then loosely by DFT, which in a few left the potential's cell as it was.", "In our tests the cohesive energies of 22 transition metals missed by 0.4 eV per atom on average, and a compound carries its elements' errors in proportion.", "The states at the Fermi level are averaged over about 0.1 eV.", "Our list of phases has no other structure of this formula, so none was compared."], "structure": {"cell": {"a": 4.213, "c": 5.68}, "sites": [["La", "1a", 0, 0, 0], ["Ru", "2e", 0, 0.5, 0.5], ["Al", "2h", 0.5, 0.5, 0.2498], ["B", "1b", 0, 0, 0.5]], "relaxed_in": "r²SCAN", "before_relaxation": {"source": "a measured one from the Crystallography Open Database", "space_group": "P4/mmm", "cell": {"a": 4.21, "c": 5.661}, "sites": [["La", "1a", 0, 0, 0], ["Ru", "2e", 0, 0.5, 0.5], ["Al", "2h", 0.5, 0.5, 0.2463], ["B", "1b", 0, 0, 0.5]]}}, "values": {"formation_energy_eV_per_atom": -0.684, "energy_above_hull_meV_per_atom": 0, "cohesive_energy_eV_per_atom": 5.67, "band_gap_eV": 0.0, "states_at_fermi_level_per_eV_per_atom": 0.32, "unenhanced_sommerfeld_coefficient_mJ_per_K2_per_mol_of_atoms": 0.76, "density_g_per_cm3": 6.68, "volume_Å3_per_atom": 16.81, "magnetic_order": "none", "dimensions_of_bonding": 3, "is_polar": false, "nearest_neighbours_Å": {"Ru–B": 2.11, "Ru–Al": 2.54, "La–B": 2.84}, "neighbours": {"La": "2 B at 2.84 Å (180° apart), 8 Al at 3.30 Å and 8 Ru at 3.54 Å", "Ru": "2 B at 2.11 Å (180° apart), 4 Al at 2.54 Å, 4 Ru at 2.98 Å and 4 La at 3.54 Å", "Al": "4 Ru at 2.54 Å, 2 Al at 2.84 Å, 4 La at 3.30 Å and 4 B at 3.30 Å", "B": "4 Ru at 2.11 Å and 2 La at 2.84 Å [BRu₄La₂ octahedron]"}, "lowest_mixture_of_other_formulas": [{"formula": "Ru2Al3", "space_group": "I4/mmm", "share_of_atoms": 0.485, "formation_energy_eV_per_atom": -0.766, "structure_is_from": "the Materials Project"}, {"formula": "La5Ru3Al2", "space_group": "I2_13", "share_of_atoms": 0.212, "formation_energy_eV_per_atom": -0.475, "structure_is_from": "the Materials Project"}, {"formula": "LaRu2B2", "space_group": "Fddd", "share_of_atoms": 0.189, "formation_energy_eV_per_atom": -0.593, "structure_is_by_analogy": true}, {"formula": "LaB4", "space_group": "P4/mbm", "share_of_atoms": 0.114, "formation_energy_eV_per_atom": -0.623, "structure_is_from": "the Materials Project"}], "energy_above_that_mixture_meV_per_atom": -29}, "measured": ["Measured at 295 K: a = 4.210 Å and c = 5.661 Å (Zaikina et al., Inorganic Chemistry, 2010; COD 4315144). The relaxed volume is 0.5% larger. In the measured cell, the relaxed fractional coordinates put every atom within 0.02 Å of its measured place.", "Measured: volume 16.73 Å³/atom (295 K, diffraction)."], "notes_on_the_results": {"notes": ["The formation energy is relative to double hcp La, hcp Ru, fcc Al and α-rhombohedral B.", "The relaxed crystal is itself among the listed phases, one from the Materials Project, and the Materials Project or the COD lists a sample in its space group.", "No lower state came from starting with parallel spins."]}, "run_times": {"relaxation_and_ground_state": ["The learned potential PET-MAD, first guess at the structure, which DFT may not use (6 atoms): 11 s on 4 vCPUs (Intel Xeon).", "r²SCAN single point, 5 runs (6 atoms): from 6 s (294 k-points, light settings) to 23 s (294 k-points, spin-polarised, light settings) on 4 vCPUs, summing to 57 s.", "r²SCAN relaxation (6 atoms, 360 k-points, 6 steps): 22 s on 4 vCPUs (Intel Xeon 6975P-C).", "r²SCAN single point with band energies (6 atoms, 490 k-points, bands at 207 k-points): 10 s on 4 vCPUs (AMD EPYC).", "Together these used 6.7 vCPU-minutes."]}}